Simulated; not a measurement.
{"formula": "Ta8Ir", "space_group": "I4/mmm", "property": "plasma frequency and Fermi velocity", "method": {"name": "r²SCAN", "program": "The DFT code and BoltzTraP2 26.3.1", "known_error": "In our tests on 28 metals, its plasma frequencies missed the measured ones by 13% in the median and were mostly too high, most of all in the magnets Fe and FeSn, at 1.7 and 2.6 times the measured."}, "notes": ["BoltzTraP2 interpolated the bands from 835 irreducible k-points. The sums over the Fermi surface are at 300 K, without spin–orbit coupling. The plasma frequency is Drude's, unscreened. All electrons are taken to have one mean free path λ, which isn't calculated. Correlations that make electrons heavier are left out."], "values": {"plasma_frequency_eV": 5.14, "rms_fermi_velocity_1e5_m_per_s": 4.48, "resistivity_times_mean_free_path_1e-16_ohm_m2": 9.28, "lowest_plasma_frequency_eV": 4.24, "highest_plasma_frequency_eV": 6.57, "resistivity_times_mean_free_path_along_best_axis_1e-16_ohm_m2": 5.59, "resistivity_times_mean_free_path_along_worst_axis_1e-16_ohm_m2": 13.8}, "structure": {"cell": {"a": 9.728, "c": 3.323}, "sites": [["Ta", "8h", 0.3354, 0.3354, 0], ["Ta", "8i", 0.3326, 0, 0], ["Ir", "2a", 0, 0, 0]], "relaxed_in": "r²SCAN", "starting_structure": "a calculated one from the Alexandria database"}, "ground_state": {"method": "r²SCAN", "program": "dft", "energy_above_hull_meV_per_atom": 30, "magnetic_order": "none"}, "notes_on_the_results": {"notes": ["The plasma frequency is 4.24 eV in the ab plane and 6.57 along c, with a root mean square of 5.14. On their own k-mesh, these sums have 0.88 states per eV and atom at the Fermi level.", "The resistivity times λ is 13.8 × 10⁻¹⁶ Ω m² in the ab plane and 5.59 along c, with a harmonic mean of 9.28."]}, "run_times": {"this_property": ["r²SCAN single point with band energies (9 atoms, 375 k-points, bands at 78 k-points): 16 s on 4 vCPUs (AMD EPYC).", "r²SCAN single point with band energies, 6 runs (9 atoms, 375 k-points): from 9 s (bands at 134 k-points) to 21 s (bands at 835 k-points) on 16 vCPUs (AMD EPYC), summing to 77 s.", "BoltzTraP2, band interpolation and Boltzmann transport, 4 runs (9 atoms, 10 bands): from 8 s (78 irreducible k-points) to 12 s (835 irreducible k-points) on 4 vCPUs (Intel Xeon), summing to 37 s.", "Together these used 24 vCPU-minutes."]}}